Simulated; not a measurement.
{"material": "amorphous Ti₀.₇Hf₀.₃O₂ on 4H-SiC", "family": "amorphous insulators on GaN and silicon carbide", "design": {"channel": "4H-SiC", "host": "Ti", "guest": "Hf", "share": 0.3, "nitrogen": 0}, "what": "one periodic stack of amorphous Ti₀.₇Hf₀.₃O₂ and 4H-SiC(0001), with two interfaces", "formula": "Hf10Ti23C120H24O78Si120", "method": "Quenched from the melt with the learned potential PET-MAD, and partly relaxed in r²SCAN with the channel's inner planes held. The barriers use this stack's line-up, HSE06 edges for the channel, and dielectric-dependent PBE0 edges for the vibrating glass. The channel is two mirrored halves, whose backs are capped with hydrogen and face each other across a gap.", "check_against_measurements": {"summary": "Barriers for holes were compared with 18 photoemission values from three groups, mostly of simple oxides on GaN. A change of insulator within one group's values was 0.63 eV off, against 1.03 eV for predicting no change, but among the metal oxides alone it was hardly better than predicting no change. Barriers for electrons failed the same check (1.6 eV off, no better than no change), and oxynitrides, the interface's own dipole and the other properties are unchecked.", "properties": {"barrier for holes": {"bar": "missed, with an error in a change of 0.63 eV, where 0.5 was allowed and predicting no change gives 1.03", "least_change_taken_as_resolved": "0.65 eV"}}, "failed": {"barrier for electrons": "an error in a change of 1.63 eV, against a bar of 0.50 and 1.60 for predicting no change"}}, "known_limit": "Against 12 measured cases on GaN and SiC, ten of this method's conduction edges were within about 0.8 eV, as often high as low. MgO's was about 3 eV too low, and that of an oxide of Al and Ti 1.5 eV too high. So a change in the barrier for electrons between insulators was no better than predicting none.", "caveats": ["By our own rule, a cell is partly crystallised if its cations' strongest Bragg peak is over half a perfect crystal's. Glassy ones have 0.15 to 0.4 of it, and some lie between.", "The hybrid's gaps of these glasses can miss those of real films by about 2 eV either way. Silica's is 9.9 eV against a measured 8.9 (Afanas'ev and Stesmans, 2000), and MgO's barriers on GaN are 2.3 eV for holes and 0.1 for electrons, against a measured 1.2 and 2.8 (Supardan and colleagues, 2019)."], "quench_ps": 13.8, "partly_crystallised": false, "strongest_bragg_peak_of_the_cations": 0.332, "barriers_ev": {"electrons": -0.336, "holes": 2.117}, "r2scan_gap_at_one_k_point_ev": 1.825, "largest_force_left_ev_angstrom": 0.103, "structure_from_learned_potential": {"lattice_angstrom": [[9.228, 5.328, 0.0], [-9.228, 5.328, 0.0], [0.0, 0.0, 44.647]], "sites_fractional": [["Si", 0.9969, 0.4993, 0.6156], ["Si", 0.1657, 0.834, 0.6137], ["Si", 0.0011, 0.0016, 0.6136], ["Si", 0.1699, 0.3354, 0.6133], ["Si", 0.3354, 0.6672, 0.6149], ["Si", 0.3349, 0.1707, 0.6133], ["Si", 0.5013, 0.5005, 0.6121], ["Si", 0.6655, 0.8324, 0.6145], ["Si", 0.495, 0.9981, 0.6149], ["Si", 0.6675, 0.331, 0.6132], ["Si", 0.8365, 0.6668, 0.6134], ["Si", 0.8359, 0.1668, 0.6144], ["C", 0.1663, 0.665, 0.6011], ["C", 0.3319, 0.0016, 0.5998], ["C", 0.1675, 0.1682, 0.5992], ["C", 0.3342, 0.5018, 0.5994], ["C", 0.4995, 0.8334, 0.6002], ["C", 0.5024, 0.3341, 0.5991], ["C", 0.6689, 0.6681, 0.6], ["C", 0.8323, 0.9993, 0.6004], ["C", 0.6666, 0.1629, 0.6004], ["C", 0.8336, 0.4988, 0.5994], ["C", 0.0009, 0.8352, 0.5995], ["C", 0.001, 0.3349, 0.6006], ["Si", 0.1664, 0.6659, 0.5581], ["Si", 0.3329, 0.0003, 0.5576], ["Si", 0.1668, 0.1668, 0.5573], ["Si", 0.3332, 0.5005, 0.5573], ["Si", 0.4998, 0.8334, 0.5578], ["Si", 0.5005, 0.3334, 0.5571], ["Si", 0.6672, 0.6672, 0.5575], ["Si", 0.8327, 0.9998, 0.5578], ["Si", 0.6666, 0.1655, 0.5578], ["Si", 0.8336, 0.4997, 0.5575], ["Si", 0.0003, 0.8338, 0.5574], ["Si", 0.9999, 0.3339, 0.5578], ["C", 0.1667, 0.5, 0.5434], ["C", 0.3333, 0.8333, 0.5434], ["C", 0.1667, 1.0, 0.5434], ["C", 0.3333, 0.3333, 0.5434], ["C", 0.5, 0.6667, 0.5434], ["C", 0.5, 0.1667, 0.5434], ["C", 0.6667, 0.5, 0.5434], ["C", 0.8333, 0.8333, 0.5434], ["C", 0.6667, 1.0, 0.5434], ["C", 0.8333, 0.3333, 0.5434], ["C", 0.0, 0.6667, 0.5434], ["C", 0.0, 0.1667, 0.5434], ["Si", 0.1667, 0.5, 0.501], ["Si", 0.3333, 0.8333, 0.501], ["Si", 0.1667, 1.0, 0.501], ["Si", 0.3333, 0.3333, 0.501], ["Si", 0.5, 0.6667, 0.501], ["Si", 0.5, 0.1667, 0.501], ["Si", 0.6667, 0.5, 0.501], ["Si", 0.8333, 0.8333, 0.501], ["Si", 0.6667, 1.0, 0.501], ["Si", 0.8333, 0.3333, 0.501], ["Si", 0.0, 0.6667, 0.501], ["Si", 0.0, 0.1667, 0.501], ["C", 0.1667, 0.6667, 0.4869], ["C", 0.3333, 0.0, 0.4869], ["C", 0.1667, 0.1667, 0.4869], ["C", 0.3333, 0.5, 0.4869], ["C", 0.5, 0.8333, 0.4869], ["C", 0.5, 0.3333, 0.4869], ["C", 0.6667, 0.6667, 0.4869], ["C", 0.8333, 0.0, 0.4869], ["C", 0.6667, 0.1667, 0.4869], ["C", 0.8333, 0.5, 0.4869], ["C", 0.0, 0.8333, 0.4869], ["C", 0.0, 0.3333, 0.4869], ["Si", 0.1667, 0.6667, 0.4446], ["Si", 0.3333, 0.0, 0.4446], ["Si", 0.1667, 0.1667, 0.4446], ["Si", 0.3333, 0.5, 0.4446], ["Si", 0.5, 0.8333, 0.4446], ["Si", 0.5, 0.3333, 0.4446], ["Si", 0.6667, 0.6667, 0.4446], ["Si", 0.8333, 0.0, 0.4446], ["Si", 0.6667, 0.1667, 0.4446], ["Si", 0.8333, 0.5, 0.4446], ["Si", 0.0, 0.8333, 0.4446], ["Si", 0.0, 0.3333, 0.4446], ["C", 1.0, 0.5, 0.4306], ["C", 0.1667, 0.8333, 0.4306], ["C", 0.0, 0.0, 0.4306], ["C", 0.1667, 0.3333, 0.4306], ["C", 0.3333, 0.6667, 0.4306], ["C", 0.3333, 0.1667, 0.4306], ["C", 0.5, 0.5, 0.4306], ["C", 0.6667, 0.8333, 0.4306], ["C", 0.5, 1.0, 0.4306], ["C", 0.6667, 0.3333, 0.4306], ["C", 0.8333, 0.6667, 0.4306], ["C", 0.8333, 0.1667, 0.4306], ["Si", 1.0, 0.5, 0.3882], ["Si", 0.1667, 0.8333, 0.3882], ["Si", 0.0, 0.0, 0.3882], ["Si", 0.1667, 0.3333, 0.3882], ["Si", 0.3333, 0.6667, 0.3882], ["Si", 0.3333, 0.1667, 0.3882], ["Si", 0.5, 0.5, 0.3882], ["Si", 0.6667, 0.8333, 0.3882], ["Si", 0.5, 1.0, 0.3882], ["Si", 0.6667, 0.3333, 0.3882], ["Si", 0.8333, 0.6667, 0.3882], ["Si", 0.8333, 0.1667, 0.3882], ["C", 0.1667, 0.6667, 0.3741], ["C", 0.3333, 0.0, 0.3741], ["C", 0.1667, 0.1667, 0.3741], ["C", 0.3333, 0.5, 0.3741], ["C", 0.5, 0.8333, 0.3741], ["C", 0.5, 0.3333, 0.3741], ["C", 0.6667, 0.6667, 0.3741], ["C", 0.8333, 0.0, 0.3741], ["C", 0.6667, 0.1667, 0.3741], ["C", 0.8333, 0.5, 0.3741], ["C", 0.0, 0.8333, 0.3741], ["C", 0.0, 0.3333, 0.3741], ["H", 0.1667, 0.6667, 0.3501], ["H", 0.3333, 0.0, 0.3501], ["H", 0.1667, 0.1667, 0.3501], ["H", 0.3333, 0.5, 0.3501], ["H", 0.5, 0.8333, 0.3501], ["H", 0.5, 0.3333, 0.3501], ["H", 0.6667, 0.6667, 0.3501], ["H", 0.8333, 0.0, 0.3501], ["H", 0.6667, 0.1667, 0.3501], ["H", 0.8333, 0.5, 0.3501], ["H", 0.0, 0.8333, 0.3501], ["H", 0.0, 0.3333, 0.3501], ["Si", 0.0002, 0.5, 0.0004], ["Si", 0.1627, 0.8335, 0.0001], ["Si", 0.001, 1.0, 0.9995], ["Si", 0.166, 0.3334, 0.0008], ["Si", 0.3322, 0.6727, 0.0], ["Si", 0.3339, 0.1706, 0.9996], ["Si", 0.5013, 0.503, 0.0009], ["Si", 0.6614, 0.8343, 0.0002], ["Si", 0.4994, 0.0009, 0.9993], ["Si", 0.6647, 0.3387, 0.9996], ["Si", 0.8311, 0.6717, 0.9995], ["Si", 0.8357, 0.1712, 0.9984], ["C", 0.1649, 0.668, 0.0143], ["C", 0.332, 0.0013, 0.013], ["C", 0.1661, 0.1674, 0.014], ["C", 0.3328, 0.5035, 0.0131], ["C", 0.4981, 0.8357, 0.0149], ["C", 0.4983, 0.3358, 0.0151], ["C", 0.6655, 0.6698, 0.0146], ["C", 0.8324, 0.0017, 0.0125], ["C", 0.6671, 0.1695, 0.0125], ["C", 0.8345, 0.5043, 0.0132], ["C", 0.9985, 0.8343, 0.0147], ["C", 0.9997, 0.3343, 0.0146], ["Si", 0.1663, 0.6669, 0.0565], ["Si", 0.3332, 0.0003, 0.0559], ["Si", 0.1666, 0.1666, 0.0563], ["Si", 0.3333, 0.5007, 0.0561], ["Si", 0.4997, 0.8337, 0.0566], ["Si", 0.4996, 0.3337, 0.0566], ["Si", 0.6667, 0.6672, 0.0565], ["Si", 0.8331, 0.0004, 0.0557], ["Si", 0.6668, 0.1671, 0.0556], ["Si", 0.8336, 0.501, 0.0559], ["Si", 0.9997, 0.8333, 0.0565], ["Si", 0.9996, 0.3332, 0.0565], ["C", 0.1667, 0.5, 0.0704], ["C", 0.3333, 0.8333, 0.0704], ["C", 0.1667, 1.0, 0.0704], ["C", 0.3333, 0.3333, 0.0704], ["C", 0.5, 0.6667, 0.0704], ["C", 0.5, 0.1667, 0.0704], ["C", 0.6667, 0.5, 0.0704], ["C", 0.8333, 0.8333, 0.0704], ["C", 0.6667, 1.0, 0.0704], ["C", 0.8333, 0.3333, 0.0704], ["C", 0.0, 0.6667, 0.0704], ["C", 0.0, 0.1667, 0.0704], ["Si", 0.1667, 0.5, 0.1128], ["Si", 0.3333, 0.8333, 0.1128], ["Si", 0.1667, 1.0, 0.1128], ["Si", 0.3333, 0.3333, 0.1128], ["Si", 0.5, 0.6667, 0.1128], ["Si", 0.5, 0.1667, 0.1128], ["Si", 0.6667, 0.5, 0.1128], ["Si", 0.8333, 0.8333, 0.1128], ["Si", 0.6667, 1.0, 0.1128], ["Si", 0.8333, 0.3333, 0.1128], ["Si", 0.0, 0.6667, 0.1128], ["Si", 0.0, 0.1667, 0.1128], ["C", 0.1667, 0.6667, 0.1269], ["C", 0.3333, 0.0, 0.1269], ["C", 0.1667, 0.1667, 0.1269], ["C", 0.3333, 0.5, 0.1269], ["C", 0.5, 0.8333, 0.1269], ["C", 0.5, 0.3333, 0.1269], ["C", 0.6667, 0.6667, 0.1269], ["C", 0.8333, 0.0, 0.1269], ["C", 0.6667, 0.1667, 0.1269], ["C", 0.8333, 0.5, 0.1269], ["C", 0.0, 0.8333, 0.1269], ["C", 0.0, 0.3333, 0.1269], ["Si", 0.1667, 0.6667, 0.1692], ["Si", 0.3333, 0.0, 0.1692], ["Si", 0.1667, 0.1667, 0.1692], ["Si", 0.3333, 0.5, 0.1692], ["Si", 0.5, 0.8333, 0.1692], ["Si", 0.5, 0.3333, 0.1692], ["Si", 0.6667, 0.6667, 0.1692], ["Si", 0.8333, 0.0, 0.1692], ["Si", 0.6667, 0.1667, 0.1692], ["Si", 0.8333, 0.5, 0.1692], ["Si", 0.0, 0.8333, 0.1692], ["Si", 0.0, 0.3333, 0.1692], ["C", 1.0, 0.5, 0.1832], ["C", 0.1667, 0.8333, 0.1832], ["C", 0.0, 0.0, 0.1832], ["C", 0.1667, 0.3333, 0.1832], ["C", 0.3333, 0.6667, 0.1832], ["C", 0.3333, 0.1667, 0.1832], ["C", 0.5, 0.5, 0.1832], ["C", 0.6667, 0.8333, 0.1832], ["C", 0.5, 1.0, 0.1832], ["C", 0.6667, 0.3333, 0.1832], ["C", 0.8333, 0.6667, 0.1832], ["C", 0.8333, 0.1667, 0.1832], ["Si", 1.0, 0.5, 0.2256], ["Si", 0.1667, 0.8333, 0.2256], ["Si", 0.0, 0.0, 0.2256], ["Si", 0.1667, 0.3333, 0.2256], ["Si", 0.3333, 0.6667, 0.2256], ["Si", 0.3333, 0.1667, 0.2256], ["Si", 0.5, 0.5, 0.2256], ["Si", 0.6667, 0.8333, 0.2256], ["Si", 0.5, 1.0, 0.2256], ["Si", 0.6667, 0.3333, 0.2256], ["Si", 0.8333, 0.6667, 0.2256], ["Si", 0.8333, 0.1667, 0.2256], ["C", 0.1667, 0.6667, 0.2397], ["C", 0.3333, 0.0, 0.2397], ["C", 0.1667, 0.1667, 0.2397], ["C", 0.3333, 0.5, 0.2397], ["C", 0.5, 0.8333, 0.2397], ["C", 0.5, 0.3333, 0.2397], ["C", 0.6667, 0.6667, 0.2397], ["C", 0.8333, 0.0, 0.2397], ["C", 0.6667, 0.1667, 0.2397], ["C", 0.8333, 0.5, 0.2397], ["C", 0.0, 0.8333, 0.2397], ["C", 0.0, 0.3333, 0.2397], ["H", 0.1667, 0.6667, 0.2637], ["H", 0.3333, 0.0, 0.2637], ["H", 0.1667, 0.1667, 0.2637], ["H", 0.3333, 0.5, 0.2637], ["H", 0.5, 0.8333, 0.2637], ["H", 0.5, 0.3333, 0.2637], ["H", 0.6667, 0.6667, 0.2637], ["H", 0.8333, 0.0, 0.2637], ["H", 0.6667, 0.1667, 0.2637], ["H", 0.8333, 0.5, 0.2637], ["H", 0.0, 0.8333, 0.2637], ["H", 0.0, 0.3333, 0.2637], ["O", 0.3443, 0.1866, 0.9634], ["O", 0.647, 0.5321, 0.912], ["O", 0.8311, 0.7027, 0.8533], ["Hf", 0.7547, 0.6412, 0.7895], ["Ti", 0.957, 0.2425, 0.7502], ["Ti", 0.6612, 0.5217, 0.7128], ["O", 0.6582, 0.536, 0.7522], ["O", 0.2051, 0.0282, 0.7644], ["Hf", 0.4947, 0.3325, 0.9365], ["Hf", 0.663, 0.5115, 0.8676], ["Ti", 0.5069, 0.7144, 0.678], ["O", 0.0214, 0.4139, 0.768], ["O", 0.1421, 0.8171, 0.9633], ["O", 0.4413, 0.0239, 0.8694], ["O", 0.1236, 0.7216, 0.7014], ["O", 0.8224, 0.4734, 0.7017], ["O", 0.3589, 0.3798, 0.9072], ["O", 0.3501, 0.6718, 0.6522], ["O", 0.4989, 0.555, 0.8573], ["Ti", 0.1643, 0.5155, 0.7965], ["Ti", 0.5314, 0.2721, 0.8187], ["O", 0.2091, 0.7174, 0.7742], ["O", 0.2971, 0.031, 0.7069], ["Hf", 0.2999, 0.8263, 0.8631], ["Hf", 0.9967, 0.9131, 0.8617], ["Hf", 0.7836, 0.2895, 0.6811], ["O", 0.8578, 0.1805, 0.652], ["O", 0.6342, 0.8212, 0.9635], ["O", 0.0548, 0.9405, 0.8167], ["O", 0.0153, 0.4933, 0.9632], ["O", 0.9563, 0.2037, 0.9061], ["O", 0.6438, 0.4679, 0.8161], ["Ti", 0.9613, 0.6041, 0.8439], ["Ti", 0.0284, 0.3371, 0.9404], ["Ti", 0.3232, 0.5031, 0.8889], ["O", 0.1766, 0.3336, 0.6502], ["O", 0.6381, 0.1925, 0.8043], ["O", 0.5653, 0.9093, 0.8214], ["Ti", 0.9647, 0.6387, 0.6788], ["O", 0.1587, 0.3286, 0.9638], ["Hf", 0.112, 0.8367, 0.7862], ["O", 0.6329, 0.9933, 0.9082], ["O", 0.0055, 0.6796, 0.9191], ["O", 0.1606, 0.8248, 0.6502], ["O", 0.2363, 0.2652, 0.7028], ["O", 0.4961, 0.6835, 0.9169], ["O", 0.7142, 0.8783, 0.7235], ["O", 0.3119, 0.8041, 0.9118], ["O", 0.9287, 0.1593, 0.8172], ["O", 0.1107, 0.1383, 0.8519], ["O", 0.3767, 0.6946, 0.8616], ["Ti", 0.809, 0.0066, 0.9085], ["O", 0.4633, 0.8298, 0.7022], ["O", 0.1606, 0.5057, 0.917], ["O", 0.5823, 0.2345, 0.9138], ["O", 0.0819, 0.1787, 0.7595], ["O", 0.4924, 0.4995, 0.6486], ["O", 0.155, 0.3885, 0.8671], ["O", 0.4972, 0.9822, 0.9628], ["Ti", 0.6437, 0.6741, 0.9368], ["O", 0.0113, 0.989, 0.9633], ["O", 0.8221, 0.6915, 0.9631], ["O", 0.2927, 0.8912, 0.817], ["O", 0.672, 0.3167, 0.6492], ["Ti", 0.7298, 0.0997, 0.8179], ["Ti", 0.6264, 0.9912, 0.7323], ["O", 0.6528, 0.8216, 0.6516], ["O", 0.3815, 0.6548, 0.7998], ["O", 0.9177, 0.8075, 0.7626], ["Ti", 0.3987, 0.3464, 0.676], ["Ti", 0.6108, 0.1584, 0.8821], ["O", 0.0021, 0.0183, 0.6498], ["O", 0.7741, 0.1038, 0.7618], ["O", 0.0942, 0.7779, 0.8627], ["O", 0.7679, 0.1745, 0.8566], ["Ti", 0.9959, 0.8457, 0.9366], ["O", 0.0211, 0.0139, 0.7095], ["O", 0.5287, 0.3372, 0.6999], ["O", 0.8547, 0.6667, 0.6492], ["O", 0.3278, 0.6938, 0.9634], ["O", 0.2009, 0.376, 0.8056], ["O", 0.522, 0.5761, 0.701], ["O", 0.6713, 0.7451, 0.8088], ["O", 0.8349, 0.7071, 0.7032], ["Ti", 0.394, 0.8371, 0.7911], ["O", 0.5134, 0.5107, 0.9638], ["O", 0.9382, 0.6456, 0.803], ["O", 0.4828, 0.9456, 0.7592], ["O", 0.0975, 0.5582, 0.8303], ["Hf", 0.0372, 0.1774, 0.6774], ["O", 0.809, 0.8373, 0.9198], ["Ti", 0.867, 0.8541, 0.7265], ["Ti", 0.1437, 0.6631, 0.9353], ["Hf", 0.146, 0.1642, 0.8032], ["O", 0.6467, 0.13, 0.7072], ["O", 0.3441, 0.1952, 0.6499], ["Ti", 0.4736, 0.8406, 0.936], ["O", 0.5536, 0.2882, 0.8592], ["O", 0.9799, 0.4946, 0.653], ["O", 0.4694, 0.9865, 0.6508], ["O", 0.8494, 0.9838, 0.8703], ["O", 0.6539, 0.3537, 0.9643], ["O", 0.0758, 0.9522, 0.9037], ["O", 0.8607, 0.191, 0.9618], ["Hf", 0.3158, 0.8824, 0.6831], ["Ti", 0.2049, 0.1019, 0.7273], ["O", 0.3527, 0.2193, 0.807], ["Ti", 0.9959, 0.2158, 0.8603], ["Ti", 0.5113, 0.701, 0.8311], ["O", 0.8318, 0.4643, 0.866], ["O", 0.9459, 0.2562, 0.708]]}, "structure_after_r2scan": {"lattice_angstrom": [[9.228, 5.328, 0.0], [-9.228, 5.328, 0.0], [0.0, 0.0, 44.647]], "sites_fractional": [["Si", 0.9971, 0.498, 0.615], ["Si", 0.1651, 0.8324, 0.6135], ["Si", 0.0012, 0.001, 0.6135], ["Si", 0.1688, 0.334, 0.6133], ["Si", 0.3347, 0.667, 0.6144], ["Si", 0.3353, 0.17, 0.6131], ["Si", 0.5003, 0.5007, 0.6123], ["Si", 0.6663, 0.8317, 0.6138], ["Si", 0.4967, 0.9978, 0.6143], ["Si", 0.668, 0.3303, 0.6133], ["Si", 0.8363, 0.6657, 0.6138], ["Si", 0.8363, 0.1662, 0.6143], ["C", 0.1662, 0.6645, 0.6008], ["C", 0.3321, 0.0008, 0.6], ["C", 0.1678, 0.1676, 0.5992], ["C", 0.3334, 0.5011, 0.5996], ["C", 0.5, 0.8326, 0.5999], ["C", 0.5029, 0.3347, 0.5994], ["C", 0.6688, 0.6668, 0.6], ["C", 0.8327, 0.9989, 0.6003], ["C", 0.6672, 0.1628, 0.6002], ["C", 0.8334, 0.4982, 0.5994], ["C", 0.0005, 0.8343, 0.5997], ["C", 0.001, 0.3339, 0.6004], ["Si", 0.1664, 0.6657, 0.5579], ["Si", 0.3328, 0.0002, 0.5576], ["Si", 0.1669, 0.1666, 0.5573], ["Si", 0.3329, 0.5003, 0.5573], ["Si", 0.4999, 0.8332, 0.5576], ["Si", 0.5008, 0.3337, 0.5573], ["Si", 0.6673, 0.6667, 0.5575], ["Si", 0.8327, 0.9997, 0.5577], ["Si", 0.6668, 0.1654, 0.5577], ["Si", 0.8335, 0.4996, 0.5575], ["Si", 0.0002, 0.8337, 0.5575], ["Si", 1.0, 0.3337, 0.5577], ["C", 0.1667, 0.5, 0.5434], ["C", 0.3333, 0.8333, 0.5434], ["C", 0.1667, 1.0, 0.5434], ["C", 0.3333, 0.3333, 0.5434], ["C", 0.5, 0.6667, 0.5434], ["C", 0.5, 0.1667, 0.5434], ["C", 0.6667, 0.5, 0.5434], ["C", 0.8333, 0.8333, 0.5434], ["C", 0.6667, 1.0, 0.5434], ["C", 0.8333, 0.3333, 0.5434], ["C", 0.0, 0.6667, 0.5434], ["C", 0.0, 0.1667, 0.5434], ["Si", 0.1667, 0.5, 0.501], ["Si", 0.3333, 0.8333, 0.501], ["Si", 0.1667, 1.0, 0.501], ["Si", 0.3333, 0.3333, 0.501], ["Si", 0.5, 0.6667, 0.501], ["Si", 0.5, 0.1667, 0.501], ["Si", 0.6667, 0.5, 0.501], ["Si", 0.8333, 0.8333, 0.501], ["Si", 0.6667, 1.0, 0.501], ["Si", 0.8333, 0.3333, 0.501], ["Si", 0.0, 0.6667, 0.501], ["Si", 0.0, 0.1667, 0.501], ["C", 0.1667, 0.6667, 0.4869], ["C", 0.3333, 0.0, 0.4869], ["C", 0.1667, 0.1667, 0.4869], ["C", 0.3333, 0.5, 0.4869], ["C", 0.5, 0.8333, 0.4869], ["C", 0.5, 0.3333, 0.4869], ["C", 0.6667, 0.6667, 0.4869], ["C", 0.8333, 0.0, 0.4869], ["C", 0.6667, 0.1667, 0.4869], ["C", 0.8333, 0.5, 0.4869], ["C", 0.0, 0.8333, 0.4869], ["C", 0.0, 0.3333, 0.4869], ["Si", 0.1667, 0.6667, 0.4446], ["Si", 0.3333, 0.0, 0.4446], ["Si", 0.1667, 0.1667, 0.4446], ["Si", 0.3333, 0.5, 0.4446], ["Si", 0.5, 0.8333, 0.4446], ["Si", 0.5, 0.3333, 0.4446], ["Si", 0.6667, 0.6667, 0.4446], ["Si", 0.8333, 0.0, 0.4446], ["Si", 0.6667, 0.1667, 0.4446], ["Si", 0.8333, 0.5, 0.4446], ["Si", 0.0, 0.8333, 0.4446], ["Si", 0.0, 0.3333, 0.4446], ["C", 1.0, 0.5, 0.4306], ["C", 0.1667, 0.8333, 0.4306], ["C", 0.0, 0.0, 0.4306], ["C", 0.1667, 0.3333, 0.4306], ["C", 0.3333, 0.6667, 0.4306], ["C", 0.3333, 0.1667, 0.4306], ["C", 0.5, 0.5, 0.4306], ["C", 0.6667, 0.8333, 0.4306], ["C", 0.5, 1.0, 0.4306], ["C", 0.6667, 0.3333, 0.4306], ["C", 0.8333, 0.6667, 0.4306], ["C", 0.8333, 0.1667, 0.4306], ["Si", 1.0, 0.5, 0.3882], ["Si", 0.1667, 0.8333, 0.3882], ["Si", 0.0, 0.0, 0.3882], ["Si", 0.1667, 0.3333, 0.3882], ["Si", 0.3333, 0.6667, 0.3882], ["Si", 0.3333, 0.1667, 0.3882], ["Si", 0.5, 0.5, 0.3882], ["Si", 0.6667, 0.8333, 0.3882], ["Si", 0.5, 1.0, 0.3882], ["Si", 0.6667, 0.3333, 0.3882], ["Si", 0.8333, 0.6667, 0.3882], ["Si", 0.8333, 0.1667, 0.3882], ["C", 0.1667, 0.6667, 0.3741], ["C", 0.3333, 0.0, 0.3741], ["C", 0.1667, 0.1667, 0.3741], ["C", 0.3333, 0.5, 0.3741], ["C", 0.5, 0.8333, 0.3741], ["C", 0.5, 0.3333, 0.3741], ["C", 0.6667, 0.6667, 0.3741], ["C", 0.8333, 0.0, 0.3741], ["C", 0.6667, 0.1667, 0.3741], ["C", 0.8333, 0.5, 0.3741], ["C", 0.0, 0.8333, 0.3741], ["C", 0.0, 0.3333, 0.3741], ["H", 0.1667, 0.6667, 0.3501], ["H", 0.3333, 0.0, 0.3501], ["H", 0.1667, 0.1667, 0.3501], ["H", 0.3333, 0.5, 0.3501], ["H", 0.5, 0.8333, 0.3501], ["H", 0.5, 0.3333, 0.3501], ["H", 0.6667, 0.6667, 0.3501], ["H", 0.8333, 0.0, 0.3501], ["H", 0.6667, 0.1667, 0.3501], ["H", 0.8333, 0.5, 0.3501], ["H", 0.0, 0.8333, 0.3501], ["H", 0.0, 0.3333, 0.3501], ["Si", 0.0003, 0.4984, 0.0007], ["Si", 0.1622, 0.8311, 0.0003], ["Si", 0.0006, 0.9976, 0.9991], ["Si", 0.166, 0.3316, 0.0009], ["Si", 0.3317, 0.6704, 0.0004], ["Si", 0.3343, 0.1681, 0.9991], ["Si", 0.5011, 0.4995, 0.0008], ["Si", 0.6608, 0.8308, 0.0006], ["Si", 0.5, 0.999, 1.0], ["Si", 0.6651, 0.3353, 0.9998], ["Si", 0.831, 0.6689, 0.9996], ["Si", 0.8357, 0.1696, 0.999], ["C", 0.1646, 0.6663, 0.0145], ["C", 0.3319, 0.9993, 0.0129], ["C", 0.1663, 0.1653, 0.0136], ["C", 0.3333, 0.5015, 0.013], ["C", 0.4983, 0.8336, 0.0151], ["C", 0.4987, 0.3331, 0.0148], ["C", 0.6652, 0.6669, 0.0146], ["C", 0.8322, 0.9994, 0.0123], ["C", 0.6673, 0.1677, 0.013], ["C", 0.834, 0.5017, 0.0131], ["C", 0.9982, 0.8326, 0.0145], ["C", 0.0003, 0.3331, 0.0148], ["Si", 0.1661, 0.6666, 0.0566], ["Si", 0.333, 0.9999, 0.0559], ["Si", 0.1666, 0.1661, 0.0561], ["Si", 0.3334, 0.5003, 0.0561], ["Si", 0.4996, 0.8333, 0.0568], ["Si", 0.4996, 0.3331, 0.0565], ["Si", 0.6665, 0.6666, 0.0566], ["Si", 0.8332, 0.9999, 0.0557], ["Si", 0.6669, 0.1668, 0.0558], ["Si", 0.8336, 0.5006, 0.056], ["Si", 0.9995, 0.833, 0.0564], ["Si", 0.9997, 0.3331, 0.0567], ["C", 0.1667, 0.5, 0.0704], ["C", 0.3333, 0.8333, 0.0704], ["C", 0.1667, 1.0, 0.0704], ["C", 0.3333, 0.3333, 0.0704], ["C", 0.5, 0.6667, 0.0704], ["C", 0.5, 0.1667, 0.0704], ["C", 0.6667, 0.5, 0.0704], ["C", 0.8333, 0.8333, 0.0704], ["C", 0.6667, 1.0, 0.0704], ["C", 0.8333, 0.3333, 0.0704], ["C", 0.0, 0.6667, 0.0704], ["C", 0.0, 0.1667, 0.0704], ["Si", 0.1667, 0.5, 0.1128], ["Si", 0.3333, 0.8333, 0.1128], ["Si", 0.1667, 1.0, 0.1128], ["Si", 0.3333, 0.3333, 0.1128], ["Si", 0.5, 0.6667, 0.1128], ["Si", 0.5, 0.1667, 0.1128], ["Si", 0.6667, 0.5, 0.1128], ["Si", 0.8333, 0.8333, 0.1128], ["Si", 0.6667, 1.0, 0.1128], ["Si", 0.8333, 0.3333, 0.1128], ["Si", 0.0, 0.6667, 0.1128], ["Si", 0.0, 0.1667, 0.1128], ["C", 0.1667, 0.6667, 0.1269], ["C", 0.3333, 0.0, 0.1269], ["C", 0.1667, 0.1667, 0.1269], ["C", 0.3333, 0.5, 0.1269], ["C", 0.5, 0.8333, 0.1269], ["C", 0.5, 0.3333, 0.1269], ["C", 0.6667, 0.6667, 0.1269], ["C", 0.8333, 0.0, 0.1269], ["C", 0.6667, 0.1667, 0.1269], ["C", 0.8333, 0.5, 0.1269], ["C", 0.0, 0.8333, 0.1269], ["C", 0.0, 0.3333, 0.1269], ["Si", 0.1667, 0.6667, 0.1692], ["Si", 0.3333, 0.0, 0.1692], ["Si", 0.1667, 0.1667, 0.1692], ["Si", 0.3333, 0.5, 0.1692], ["Si", 0.5, 0.8333, 0.1692], ["Si", 0.5, 0.3333, 0.1692], ["Si", 0.6667, 0.6667, 0.1692], ["Si", 0.8333, 0.0, 0.1692], ["Si", 0.6667, 0.1667, 0.1692], ["Si", 0.8333, 0.5, 0.1692], ["Si", 0.0, 0.8333, 0.1692], ["Si", 0.0, 0.3333, 0.1692], ["C", 1.0, 0.5, 0.1832], ["C", 0.1667, 0.8333, 0.1832], ["C", 0.0, 0.0, 0.1832], ["C", 0.1667, 0.3333, 0.1832], ["C", 0.3333, 0.6667, 0.1832], ["C", 0.3333, 0.1667, 0.1832], ["C", 0.5, 0.5, 0.1832], ["C", 0.6667, 0.8333, 0.1832], ["C", 0.5, 1.0, 0.1832], ["C", 0.6667, 0.3333, 0.1832], ["C", 0.8333, 0.6667, 0.1832], ["C", 0.8333, 0.1667, 0.1832], ["Si", 1.0, 0.5, 0.2256], ["Si", 0.1667, 0.8333, 0.2256], ["Si", 0.0, 0.0, 0.2256], ["Si", 0.1667, 0.3333, 0.2256], ["Si", 0.3333, 0.6667, 0.2256], ["Si", 0.3333, 0.1667, 0.2256], ["Si", 0.5, 0.5, 0.2256], ["Si", 0.6667, 0.8333, 0.2256], ["Si", 0.5, 1.0, 0.2256], ["Si", 0.6667, 0.3333, 0.2256], ["Si", 0.8333, 0.6667, 0.2256], ["Si", 0.8333, 0.1667, 0.2256], ["C", 0.1667, 0.6667, 0.2397], ["C", 0.3333, 0.0, 0.2397], ["C", 0.1667, 0.1667, 0.2397], ["C", 0.3333, 0.5, 0.2397], ["C", 0.5, 0.8333, 0.2397], ["C", 0.5, 0.3333, 0.2397], ["C", 0.6667, 0.6667, 0.2397], ["C", 0.8333, 0.0, 0.2397], ["C", 0.6667, 0.1667, 0.2397], ["C", 0.8333, 0.5, 0.2397], ["C", 0.0, 0.8333, 0.2397], ["C", 0.0, 0.3333, 0.2397], ["H", 0.1667, 0.6667, 0.2637], ["H", 0.3333, 0.0, 0.2637], ["H", 0.1667, 0.1667, 0.2637], ["H", 0.3333, 0.5, 0.2637], ["H", 0.5, 0.8333, 0.2637], ["H", 0.5, 0.3333, 0.2637], ["H", 0.6667, 0.6667, 0.2637], ["H", 0.8333, 0.0, 0.2637], ["H", 0.6667, 0.1667, 0.2637], ["H", 0.8333, 0.5, 0.2637], ["H", 0.0, 0.8333, 0.2637], ["H", 0.0, 0.3333, 0.2637], ["O", 0.3481, 0.1819, 0.9628], ["O", 0.6418, 0.5237, 0.9113], ["O", 0.8289, 0.699, 0.8558], ["Hf", 0.7485, 0.6383, 0.7897], ["Ti", 0.9438, 0.2296, 0.7509], ["Ti", 0.673, 0.5213, 0.7135], ["O", 0.6601, 0.5236, 0.7529], ["O", 0.1999, 0.9951, 0.758], ["Hf", 0.5028, 0.3227, 0.936], ["Hf", 0.6463, 0.5177, 0.8663], ["Ti", 0.5111, 0.7011, 0.6759], ["O", 0.0179, 0.4058, 0.7674], ["O", 0.1397, 0.8123, 0.9634], ["O", 0.4772, 0.0397, 0.8648], ["O", 0.1303, 0.7086, 0.7006], ["O", 0.8281, 0.4704, 0.7011], ["O", 0.3531, 0.3723, 0.9078], ["O", 0.3477, 0.6755, 0.6522], ["O", 0.4853, 0.5632, 0.8587], ["Ti", 0.1548, 0.5109, 0.7962], ["Ti", 0.5097, 0.2726, 0.8174], ["O", 0.1969, 0.7051, 0.7773], ["O", 0.3169, 0.0202, 0.7022], ["Hf", 0.3104, 0.8507, 0.8685], ["Hf", 0.9975, 0.9096, 0.8613], ["Hf", 0.7825, 0.2833, 0.6807], ["O", 0.8569, 0.1776, 0.6519], ["O", 0.6316, 0.8114, 0.9639], ["O", 0.0518, 0.9425, 0.8161], ["O", 0.0164, 0.4923, 0.9635], ["O", 0.9601, 0.2004, 0.907], ["O", 0.6245, 0.4681, 0.8162], ["Ti", 0.9505, 0.5894, 0.8447], ["Ti", 0.0257, 0.3321, 0.941], ["Ti", 0.3217, 0.499, 0.8914], ["O", 0.1737, 0.3317, 0.6503], ["O", 0.635, 0.204, 0.81], ["O", 0.5702, 0.9157, 0.8184], ["Ti", 0.9703, 0.6359, 0.678], ["O", 0.1585, 0.3265, 0.9638], ["Hf", 0.1077, 0.8334, 0.7875], ["O", 0.6382, 0.9651, 0.912], ["O", 0.0095, 0.6751, 0.9182], ["O", 0.1596, 0.8178, 0.6501], ["O", 0.2461, 0.2617, 0.7024], ["O", 0.4872, 0.6685, 0.9175], ["O", 0.7404, 0.8981, 0.727], ["O", 0.3178, 0.8127, 0.9135], ["O", 0.9303, 0.1604, 0.8179], ["O", 0.1117, 0.1372, 0.8526], ["O", 0.3722, 0.7163, 0.8596], ["Ti", 0.8165, 0.9977, 0.9096], ["O", 0.4787, 0.8202, 0.7015], ["O", 0.1611, 0.5049, 0.9175], ["O", 0.5942, 0.2337, 0.9103], ["O", 0.053, 0.1513, 0.7617], ["O", 0.489, 0.5048, 0.6492], ["O", 0.1523, 0.3867, 0.8678], ["O", 0.5021, 0.983, 0.9634], ["Ti", 0.6383, 0.6635, 0.937], ["O", 0.0082, 0.9839, 0.9626], ["O", 0.822, 0.6847, 0.963], ["O", 0.2985, 0.907, 0.8153], ["O", 0.6722, 0.3147, 0.6494], ["Ti", 0.7313, 0.1048, 0.8167], ["Ti", 0.6229, 0.9836, 0.7324], ["O", 0.6554, 0.8181, 0.6511], ["O", 0.3763, 0.6547, 0.8007], ["O", 0.9143, 0.8004, 0.7643], ["Ti", 0.4069, 0.3439, 0.6761], ["Ti", 0.6314, 0.2137, 0.8733], ["O", 0.0032, 0.0179, 0.6497], ["O", 0.7598, 0.107, 0.7654], ["O", 0.0973, 0.7717, 0.8589], ["O", 0.7766, 0.1732, 0.857], ["Ti", 0.9947, 0.8371, 0.9367], ["O", 0.0404, 0.0096, 0.7077], ["O", 0.5367, 0.3354, 0.7001], ["O", 0.8526, 0.6631, 0.6498], ["O", 0.3269, 0.6911, 0.9638], ["O", 0.2064, 0.3801, 0.8048], ["O", 0.5396, 0.58, 0.7017], ["O", 0.6671, 0.7413, 0.8102], ["O", 0.8453, 0.7083, 0.7053], ["Ti", 0.3888, 0.8387, 0.7915], ["O", 0.5153, 0.5012, 0.9636], ["O", 0.9277, 0.6399, 0.8054], ["O", 0.4709, 0.9328, 0.7574], ["O", 0.0588, 0.5166, 0.8298], ["Hf", 0.0424, 0.1749, 0.6777], ["O", 0.8089, 0.823, 0.9195], ["Ti", 0.8867, 0.8626, 0.7277], ["Ti", 0.1471, 0.6601, 0.9362], ["Hf", 0.1318, 0.1671, 0.8044], ["O", 0.6478, 0.1241, 0.7077], ["O", 0.3477, 0.196, 0.6497], ["Ti", 0.4825, 0.8424, 0.9375], ["O", 0.5107, 0.2933, 0.8584], ["O", 0.9813, 0.4921, 0.6525], ["O", 0.4751, 0.9839, 0.6503], ["O", 0.8516, 0.9787, 0.8708], ["O", 0.6558, 0.3442, 0.964], ["O", 0.0781, 0.9439, 0.9031], ["O", 0.8615, 0.1912, 0.9624], ["Hf", 0.3217, 0.8579, 0.6805], ["Ti", 0.2286, 0.0893, 0.7232], ["O", 0.3384, 0.2096, 0.8007], ["Ti", 0.995, 0.2147, 0.8619], ["Ti", 0.5067, 0.7106, 0.831], ["O", 0.7927, 0.4372, 0.8634], ["O", 0.9436, 0.2443, 0.7085]]}, "definitions": "The barrier for holes is the channel's valence edge less the insulator's, and that for electrons is the insulator's conduction edge less the channel's. By our own rule, the glass's valence edge passes over one filled level for every 20 anions, which in oxides usually puts it 0.2 to 0.7 eV under the highest, and with nitrogen can put it further. Its conduction edge passes over up to as many empty levels that are spread over fewer than ten atoms.", "run_times": ["r²SCAN and HSE06 on the channel's crystal (8 atoms): 8 s on 16 vCPUs (Intel Xeon).", "melt, quench and vibrations of the glass with PET-MAD, 6 runs (102 atoms): 1,561 to 2,541 s each on 4 vCPUs (AMD EPYC).", "r²SCAN relaxation of the glass in the DFT code, 6 runs (102 atoms): 176 to 588 s each on 16 vCPUs (AMD EPYC).", "levels of the glass in the DFT code, once with HSE06 and twice with dielectric-dependent PBE0, 6 runs (102 atoms): 340 to 670 s each on 16 vCPUs (AMD EPYC).", "melt and quench of the insulator on the channel with PET-MAD, 10 runs (279 atoms): 821 to 2,908 s each on 16 vCPUs (AMD EPYC, Intel Xeon).", "r²SCAN relaxation of the stack in the DFT code, 10 runs (375 atoms): 236 to 998 s each on 16 vCPUs (AMD EPYC, Intel Xeon)."]}